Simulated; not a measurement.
{"formula": "Cs4RbF6", "space_group": "R-3c", "property": "Bader charges", "method": {"name": "r²SCAN, with Bader's analysis of the density", "program": "our DFT code", "known_error": "In our tests on over 100 crystals, our DFT code's and VASP's mean charges of an element differed by 0.01 e in the median, and by about 0.3 e at most, in perchlorates, where our DFT code's match a calculation with all the electrons."}, "notes": ["A Bader charge is not an oxidation state: in a salt it's usually smaller, and in an alloy it also counts how the atoms share the space.", "Our own script averages the atoms' charges, and gives any maximum of the density on a bond between two like atoms of a non-metal or metalloid to those atoms.", "The remaining notes are on the crystal's structure and ground state.", "By the formula's charges, its anions' p bands have holes, which r²SCAN tends to spread too far. A real crystal would probably trap those, on single anions or between two, and so have a wider gap.", "r²SCAN can choose the wrong magnetic order, or give one to a crystal that really has none."], "caution": "The crystal's structure or ground state is in some doubt; see the notes after the results.", "structure": {"cell": {"a": 11.552, "c": 14.417}, "sites": [["Cs", "6a", 0, 0, 0.25], ["Cs", "18e", 0.3722, 0, 0.25], ["Rb", "6b", 0, 0, 0], ["F", "36f", 0.0221, 0.1928, 0.3846]], "relaxed_in": "r²SCAN", "starting_structure": "a calculated one from the Alexandria database"}, "values": {"mean_charges_e": {"Cs": 0.92, "Rb": 0.88, "F": -0.76}, "mean_basin_volumes_Å3": {"Cs": 35.6, "Rb": 22.1, "F": 18.2}}, "ground_state": {"method": "r²SCAN", "program": "our DFT code", "energy_above_hull_meV_per_atom": 54, "magnetic_order": "ferromagnetic", "kind_of_order_is_decided_in_this_method": false}, "notes_on_the_results": {"notes": ["The remaining notes are on the crystal's structure and ground state.", "The magnetic order is undecided, since the lowest states are too close to rank with confidence."]}, "run_times": {"this_property": ["Our DFT code, r²SCAN single point with Bader charges (22 atoms, 196 k-points, spin-polarised): 57 s on 16 vCPUs (Intel Xeon)."]}}